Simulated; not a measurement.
{"material": "amorphous SiO₂/largely crystalline HfO₂ with an oxide layer of 75% Y and 25% Ta", "family": "dipole layers between amorphous silica and largely crystalline hafnia", "design": {"dopant": "Y", "codopant": "Ta", "share": 25}, "added_cations_1e14_per_cm2": {"Ta": 1.81, "Y": 5.44}, "method": "Learned potentials made this structure. NEP89 quenched the two films, and PET-MAD relaxed them, and then, with every mass set to 25 u, melted the middle of the stack at 5000 K, held it at 3200 K for 4.5 ps, cooled it to 1400 K in 9 ps and then to 100 K, and relaxed it. r²SCAN at 500 eV (PAW, Γ point, dipole correction) then relaxed it for up to 12 steps, towards 0.12 eV/Å. Atoms tagged 0 stayed where the potentials put them, and those tagged 2 moved as one body. The undoped stacks' and crystalline oxides' values were calculated beforehand in the DFT code, with the same PAW files. A threshold shift is the vacuum step of a blank, which is the same stack with a layer of HfO₂, less this stack's.", "check_against_measurements": "This method missed its check: for six elements, differences between mean shifts were 0.32 V off, where 0.25 was allowed and predicting no change gives 0.44. That supports a large change's direction, and not its size. The other quantities are unchecked. Measured with Y alone, in other stacks: −0.14 V for 0.1 nm of its oxide, and −0.22 V for 0.7 nm (Zheng et al., IEEE Transactions on Electron Devices, 2022).", "limits": "There is no silicon channel, gate metal or fixed charge, and the layer was put at the interface by hand. The potentials have no explicit long-range electrostatics. PET-MAD's energies favour large dipoles more than r²SCAN's do, so it probably exaggerates differences between layers. The slab's free faces can set its gap. The melt's height is fixed by an assumed volume for each oxide, which the added thickness mostly repeats.", "note": "This is one small glass. Its step scatters from glass to glass by 0.6 to 1.2 V, depending on the layer, so only the mean of many is a prediction. A state's shares are as the DFT code divides it among the atoms, and another division would give other shares.", "zero_of_the_shifts": "The blank only adds HfO₂ to HfO₂, which should shift nothing, yet its vacuum step lies 0.26 ± 0.05 V from that of the stack with no layer, for an unknown cause. So the zero of these shifts is unsure by about that much, and those from the blank were mostly more negative than the measured ones. This layer's mean shift is negative from the blank and positive from the stack with no layer, so the calculation doesn't show which way it moves a threshold.", "threshold_shift_of_all_cells_V": {"mean": -0.205, "standard_error": 0.072, "cells": 128, "mean_from_the_stack_with_no_layer": 0.06}, "r2SCAN": {"vacuum_step_hafnia_less_silica_eV": -0.253, "slab_gap_eV": 3.824, "highest_filled_state_shares": {"O": 0.95, "Si": 0.0, "Hf": 0.05, "Y": 0.0, "Ta": 0.0}, "lowest_empty_state_shares": {"O": 0.5, "Si": 0.02, "Hf": 0.27, "Y": 0.13, "Ta": 0.07}, "threshold_shift_V": -1.674, "largest_force_left_eV_per_angstrom": 0.111, "dopants": {"Ta": {"effective_coordination_number": 4.85, "oxygen_bond_angstrom": 1.934, "share_of_its_oxygens_on_Si": 0.27, "share_of_its_oxygens_on_Hf": 0.45}, "Y": {"effective_coordination_number": 5.41, "oxygen_bond_angstrom": 2.278, "share_of_its_oxygens_on_Si": 0.33, "share_of_its_oxygens_on_Hf": 0.59}}, "Si_O_Si_bridges": 42, "oxygens_on_one_Si": 12, "O_O_bonds": 0}, "structure_from_the_learned_potentials": {"cell_angstrom": [10.5, 10.5, 29.0], "elements": "O O O O Si O O Si Si Si O O Si O O O O Si Si O O O O O Si Si O Si O O O O O Si Si Si O Si Si Si Si O O O O O O Si O O O O O O O O O O Si Si Si O O Si O O Si O O O Si O O O O O Hf O O Hf O O O O Hf O O O O O O O Hf O Hf O Hf O O Hf O O Hf Hf Hf Hf O Hf Hf O O Hf O O Hf O O O O O O Hf Hf O Hf O O O O O Hf Hf Hf O O Hf O Hf O O Hf O O O O Y O O Ta Y O O O Y O Y O Y O O Ta Y O O O O", "tags": "1011010000011000100100010110010101111111100011011001010111101110100100012111122221221221111122111222111211122112121221212111211212122222122112221111111111111111111111", "positions_angstrom": [[2.721, 7.118, 9.804], [8.428, 9.501, 7.207], [1.254, 2.512, 9.432], [9.883, 8.452, 13.772], [6.46, 1.243, 5.73], [7.786, 7.051, 12.856], [7.334, 5.438, 5.447], [0.918, 10.482, 6.244], [5.293, 10.36, 7.975], [8.407, 6.592, 5.906], [3.147, 2.494, 5.813], [6.232, 8.007, 14.533], [5.176, 10.4, 11.229], [2.041, 4.934, 5.784], [6.105, 4.55, 7.697], [6.341, 0.931, 7.323], [5.209, 10.398, 9.608], [0.314, 2.493, 8.057], [7.405, 8.448, 7.902], [1.806, 9.944, 9.804], [0.814, 1.424, 6.967], [8.409, 8.034, 5.075], [5.873, 8.886, 7.514], [4.781, 5.442, 9.737], [0.693, 5.272, 6.651], [5.658, 2.38, 12.968], [4.996, 1.341, 11.915], [3.574, 0.929, 5.858], [9.287, 2.164, 8.45], [5.404, 2.94, 9.665], [3.861, 0.274, 7.334], [3.726, 9.687, 11.686], [2.281, 0.068, 5.346], [0.467, 9.471, 9.015], [0.785, 7.856, 13.345], [1.337, 5.204, 11.822], [2.943, 5.476, 11.786], [1.188, 6.719, 9.372], [9.049, 1.342, 9.83], [7.274, 6.693, 14.412], [2.154, 10.042, 11.37], [7.872, 6.982, 7.398], [10.147, 10.115, 5.296], [5.003, 0.852, 5.06], [6.446, 5.31, 14.478], [0.168, 7.96, 9.501], [0.218, 3.897, 7.316], [6.861, 3.145, 10.466], [1.788, 1.085, 11.736], [9.927, 5.966, 5.88], [1.153, 6.205, 7.879], [4.908, 7.124, 11.575], [7.592, 0.254, 5.07], [0.728, 6.248, 12.922], [3.555, 4.084, 7.824], [7.514, 1.642, 10.207], [1.449, 8.811, 12.178], [7.56, 4.532, 10.094], [0.942, 2.308, 11.05], [6.264, 4.364, 6.065], [3.819, 6.322, 10.706], [9.7, 10.367, 9.525], [0.676, 5.57, 10.391], [4.898, 4.13, 8.738], [9.871, 1.99, 11.065], [6.743, 2.852, 5.616], [3.355, 4.049, 6.198], [1.162, 3.611, 12.015], [0.94, 9.397, 7.448], [4.732, 4.597, 5.51], [8.635, 9.6, 5.597], [7.427, 8.209, 9.506], [4.529, 9.534, 22.124], [0.528, 6.802, 18.266], [2.734, 0.306, 17.377], [3.169, 4.32, 20.21], [9.75, 4.185, 18.398], [7.298, 0.787, 23.884], [2.0, 9.532, 21.918], [0.758, 2.534, 23.506], [7.298, 7.79, 23.896], [2.9, 8.014, 17.138], [7.298, 4.283, 23.89], [4.855, 4.288, 23.933], [4.47, 0.928, 18.578], [4.854, 7.782, 23.935], [4.534, 2.536, 22.119], [8.535, 7.784, 20.29], [8.505, 0.693, 20.258], [8.197, 4.283, 20.259], [3.097, 7.587, 20.206], [1.433, 0.486, 15.042], [6.003, 2.535, 23.513], [9.776, 9.533, 22.127], [4.455, 4.224, 18.291], [3.055, 5.774, 18.168], [7.332, 2.305, 19.83], [4.856, 0.786, 23.935], [7.249, 6.043, 21.935], [6.002, 9.534, 23.516], [8.21, 2.884, 18.082], [4.949, 9.391, 18.14], [9.945, 0.062, 14.91], [0.753, 6.035, 23.509], [1.939, 2.646, 19.813], [4.361, 7.573, 18.736], [0.48, 2.363, 18.475], [3.415, 7.784, 22.404], [5.998, 6.035, 23.516], [3.123, 2.683, 18.083], [9.608, 1.788, 15.759], [8.662, 7.786, 22.417], [5.493, 2.889, 19.251], [7.248, 9.536, 21.931], [7.327, 6.21, 19.819], [4.532, 6.036, 22.116], [10.11, 4.288, 23.937], [5.931, 1.086, 17.037], [2.051, 7.788, 23.882], [5.99, 7.879, 20.002], [9.778, 6.038, 22.123], [1.746, 6.051, 19.755], [7.28, 9.47, 19.812], [3.185, 1.046, 20.182], [3.418, 4.286, 22.401], [6.319, 9.602, 12.052], [7.854, 8.883, 17.872], [2.005, 2.537, 21.918], [6.039, 0.573, 19.842], [2.051, 4.281, 23.875], [7.924, 9.251, 13.252], [3.42, 0.785, 22.401], [8.666, 4.286, 22.416], [10.111, 0.786, 23.936], [9.781, 2.538, 22.123], [0.756, 9.532, 23.508], [0.568, 4.425, 19.936], [8.668, 0.786, 22.413], [2.051, 0.782, 23.872], [7.951, 9.93, 15.171], [9.294, 7.646, 17.248], [2.002, 6.041, 21.922], [10.109, 7.783, 23.94], [7.253, 2.54, 21.929], [3.996, 9.574, 15.152], [7.403, 2.319, 16.069], [3.936, 6.292, 14.893], [1.899, 7.908, 14.544], [4.616, 4.546, 14.966], [1.353, 2.422, 16.464], [6.614, 3.314, 12.059], [9.163, 0.223, 13.063], [6.415, 1.784, 14.224], [4.176, 8.055, 13.584], [0.338, 4.473, 16.743], [7.004, 6.526, 10.744], [5.626, 5.872, 18.642], [6.072, 9.586, 16.251], [4.465, 3.39, 13.494], [2.897, 4.098, 15.746], [2.307, 9.534, 16.129], [1.914, 6.101, 16.289], [8.544, 5.931, 18.199], [0.185, 9.038, 16.411], [8.397, 6.915, 15.582], [5.494, 3.895, 16.528]]}, "structure_after_r2SCAN": {"cell_angstrom": [10.5, 10.5, 29.0], "elements": "O O O O Si O O Si Si Si O O Si O O O O Si Si O O O O O Si Si O Si O O O O O Si Si Si O Si Si Si Si O O O O O O Si O O O O O O O O O O Si Si Si O O Si O O Si O O O Si O O O O O Hf O O Hf O O O O Hf O O O O O O O Hf O Hf O Hf O O Hf O O Hf Hf Hf Hf O Hf Hf O O Hf O O Hf O O O O O O Hf Hf O Hf O O O O O Hf Hf Hf O O Hf O Hf O O Hf O O O O Y O O Ta Y O O O Y O Y O Y O O Ta Y O O O O", "tags": "1011010000011000100100010110010101111111100011011001010111101110100100012111122221221221111122111222111211122112121221212111211212122222122112221111111111111111111111", "positions_angstrom": [[2.679, 7.124, 9.784], [8.428, 9.501, 7.207], [1.24, 2.499, 9.437], [9.713, 8.381, 13.64], [6.46, 1.243, 5.73], [7.611, 6.947, 12.791], [7.334, 5.438, 5.447], [0.918, 10.482, 6.244], [5.293, 10.36, 7.975], [8.407, 6.592, 5.906], [3.147, 2.494, 5.813], [6.031, 7.913, 14.46], [5.045, 10.352, 11.193], [2.041, 4.934, 5.784], [6.105, 4.55, 7.697], [6.341, 0.931, 7.323], [5.149, 10.363, 9.585], [0.314, 2.493, 8.057], [7.405, 8.448, 7.902], [1.746, 9.954, 9.784], [0.814, 1.424, 6.967], [8.409, 8.034, 5.075], [5.873, 8.886, 7.514], [4.742, 5.43, 9.738], [0.693, 5.272, 6.651], [5.46, 2.305, 12.902], [4.81, 1.309, 11.808], [3.574, 0.929, 5.858], [9.287, 2.164, 8.45], [5.362, 2.917, 9.65], [3.861, 0.274, 7.334], [3.611, 9.624, 11.65], [2.281, 0.068, 5.346], [0.422, 9.464, 8.997], [0.627, 7.812, 13.26], [1.263, 5.179, 11.785], [2.864, 5.498, 11.768], [1.149, 6.721, 9.364], [9.01, 1.321, 9.808], [7.063, 6.599, 14.335], [2.052, 10.012, 11.356], [7.872, 6.982, 7.398], [10.147, 10.115, 5.296], [5.003, 0.852, 5.06], [6.242, 5.215, 14.414], [0.118, 7.951, 9.475], [0.218, 3.897, 7.316], [6.812, 3.076, 10.477], [1.705, 1.048, 11.753], [9.927, 5.966, 5.88], [1.153, 6.205, 7.879], [4.847, 7.12, 11.55], [7.592, 0.254, 5.07], [0.605, 6.195, 12.87], [3.555, 4.084, 7.824], [7.47, 1.593, 10.154], [1.324, 8.764, 12.108], [7.498, 4.476, 10.132], [0.893, 2.277, 11.045], [6.264, 4.364, 6.065], [3.765, 6.322, 10.688], [9.65, 10.348, 9.491], [0.631, 5.549, 10.345], [4.898, 4.13, 8.738], [9.822, 1.966, 11.05], [6.743, 2.852, 5.616], [3.355, 4.049, 6.198], [1.111, 3.591, 11.988], [0.94, 9.397, 7.448], [4.732, 4.597, 5.51], [8.635, 9.6, 5.597], [7.422, 8.203, 9.501], [4.237, 9.474, 21.962], [0.28, 6.775, 18.12], [2.492, 0.262, 17.272], [2.895, 4.266, 20.052], [9.483, 4.134, 18.268], [7.006, 0.728, 23.722], [1.708, 9.472, 21.756], [0.466, 2.474, 23.344], [7.005, 7.73, 23.734], [2.66, 7.977, 17.016], [7.005, 4.223, 23.728], [4.562, 4.228, 23.77], [4.217, 0.891, 18.463], [4.562, 7.722, 23.773], [4.241, 2.476, 21.957], [8.246, 7.739, 20.122], [8.21, 0.629, 20.086], [7.934, 4.227, 20.101], [2.841, 7.53, 20.045], [1.204, 0.46, 14.922], [5.71, 2.475, 23.351], [9.484, 9.474, 21.965], [4.174, 4.177, 18.196], [2.783, 5.72, 18.015], [7.052, 2.244, 19.686], [4.564, 0.727, 23.773], [6.957, 5.983, 21.773], [5.709, 9.474, 23.354], [7.94, 2.851, 17.94], [4.74, 9.356, 18.016], [9.715, 0.059, 14.805], [0.46, 5.975, 23.347], [1.657, 2.59, 19.658], [4.11, 7.524, 18.584], [0.194, 2.313, 18.323], [3.122, 7.724, 22.242], [5.705, 5.975, 23.354], [2.839, 2.651, 17.922], [9.342, 1.786, 15.609], [8.37, 7.726, 22.255], [5.209, 2.832, 19.13], [6.955, 9.476, 21.769], [7.057, 6.159, 19.666], [4.239, 5.976, 21.954], [9.818, 4.228, 23.775], [5.749, 1.075, 16.972], [1.759, 7.728, 23.72], [5.706, 7.81, 19.868], [9.486, 5.978, 21.961], [1.485, 6.01, 19.612], [6.958, 9.42, 19.651], [2.903, 1.0, 20.024], [3.125, 4.226, 22.239], [6.181, 9.566, 12.004], [7.587, 8.842, 17.719], [1.712, 2.477, 21.756], [5.739, 0.532, 19.759], [1.759, 4.222, 23.713], [7.771, 9.148, 13.173], [3.127, 0.725, 22.239], [8.373, 4.227, 22.254], [9.819, 0.726, 23.773], [9.488, 2.478, 21.961], [0.464, 9.472, 23.346], [0.31, 4.38, 19.779], [8.376, 0.726, 22.251], [1.759, 0.722, 23.71], [7.777, 9.825, 15.062], [9.052, 7.616, 17.145], [1.709, 5.981, 21.76], [9.816, 7.723, 23.778], [6.961, 2.48, 21.767], [3.771, 9.545, 15.047], [7.144, 2.368, 15.954], [3.729, 6.245, 14.822], [1.704, 7.871, 14.476], [4.346, 4.482, 14.839], [1.097, 2.403, 16.318], [6.556, 3.157, 12.071], [8.965, 0.154, 12.945], [6.078, 1.635, 14.197], [3.994, 8.007, 13.539], [0.082, 4.436, 16.615], [6.93, 6.49, 10.7], [5.361, 5.815, 18.492], [5.857, 9.609, 16.121], [4.288, 3.381, 13.311], [2.6, 4.042, 15.526], [2.062, 9.502, 16.022], [1.653, 6.06, 16.16], [8.292, 5.893, 18.058], [-0.036, 9.018, 16.29], [8.215, 6.836, 15.468], [5.174, 3.824, 16.407]]}, "run_times": ["melt and quench of 2 cells with the learned potential PET-MAD, 64 runs (166 atoms): 3,038 to 5,411 s each on 4 vCPUs (AMD EPYC).", "r²SCAN relaxation, 128 runs (166 atoms): 117 to 782 s each on 16 vCPUs (AMD EPYC, Intel Xeon).", "HSE06 single point, 4 runs (166 atoms): 373 to 841 s each on 16 vCPUs (AMD EPYC, Intel Xeon)."]}